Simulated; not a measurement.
{"formula": "BaAu2Zn2", "space_group": "I4/mmm", "property": "plasma frequency and Fermi velocity", "method": {"name": "r²SCAN", "program": "The DFT code and BoltzTraP2 26.3.1", "known_error": "In our tests on 28 metals, its plasma frequencies missed the measured ones by 13% in the median and were mostly too high, most of all in the magnets Fe and FeSn, at 1.7 and 2.6 times the measured."}, "notes": ["BoltzTraP2 interpolated the bands from 180 irreducible k-points. The sums over the Fermi surface are at 300 K, without spin–orbit coupling. The plasma frequency is Drude's, unscreened. All electrons are taken to have one mean free path λ, which isn't calculated. Correlations that make electrons heavier are left out."], "values": {"plasma_frequency_eV": 5.17, "rms_fermi_velocity_1e5_m_per_s": 7.59, "resistivity_times_mean_free_path_1e-16_ohm_m2": 15.1, "lowest_plasma_frequency_eV": 4.09, "highest_plasma_frequency_eV": 5.64, "resistivity_times_mean_free_path_along_best_axis_1e-16_ohm_m2": 12.8, "resistivity_times_mean_free_path_along_worst_axis_1e-16_ohm_m2": 23.5}, "structure": {"cell": {"a": 4.463, "c": 11.475}, "sites": [["Ba", "2a", 0, 0, 0], ["Au", "4e", 0, 0, 0.3723], ["Zn", "4d", 0, 0.5, 0.25]], "relaxed_in": "r²SCAN", "starting_structure": "a calculated one from the Open Quantum Materials Database"}, "ground_state": {"method": "r²SCAN", "program": "dft", "energy_above_hull_meV_per_atom": 13, "magnetic_order": "none"}, "notes_on_the_results": {"notes": ["The plasma frequency is 5.64 eV in the ab plane and 4.09 along c, with a root mean square of 5.17. On their own k-mesh, these sums have 0.41 states per eV and atom at the Fermi level.", "The resistivity times λ is 12.8 × 10⁻¹⁶ Ω m² in the ab plane and 23.5 along c, with a harmonic mean of 15.1."]}, "run_times": {"this_property": ["r²SCAN single point with band energies, 3 runs (5 atoms, 400 k-points): from 14 s (bands at 87 k-points) to 21 s (bands at 180 k-points) on 4 vCPUs (AMD EPYC), summing to 54 s.", "BoltzTraP2, band interpolation and Boltzmann transport, 2 runs (5 atoms, 5 bands): 10 s (180 irreducible k-points) and 12 s (87 irreducible k-points) on 4 vCPUs (AMD EPYC).", "Together these used 5.1 vCPU-minutes."]}}